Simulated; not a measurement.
{"formula": "BeBr2", "space_group": "Ibam", "property": "surface energy and band edges", "of": {"face": "(0 1 0)", "termination": "Br, with Be at 1.20 Å beneath it as cut"}, "method": {"name": "r²SCAN+rVV10 on a slab, with HSE06 for the band edges that are marked so", "program": "dft", "known_error": "In our tests on ten faces, ionisation energies were on average 0.4 eV off in HSE06 and 0.8 in r²SCAN, and up to 1.1 and 1.7 too low (MgO), and seven faces' affinities 0.3 and 0.4 eV off on average, and up to 0.9 and 1.2; the surface energy is untested."}, "notes": ["Layers, chains or molecules can stay where the learned potential left them, with forces under the limit, so the outer atoms' moves are unsure.", "The cut breaks no bond between nearest neighbours.", "The slab is bare and stoichiometric. A learned potential (PET-OMat) chose its cut and starting positions, from which r²SCAN+rVV10 relaxed it, with its middle held. A reconstruction may have been missed.", "The remaining notes are on the crystal's structure and ground state.", "The gap of a halide in r²SCAN+rVV10 is typically 25 to 35% too narrow, by our tests."], "caution": "The crystal's structure or ground state is in some doubt; see the notes after the results.", "structure": {"cell": {"a": 5.492, "b": 10.362, "c": 5.52}, "sites": [["Be", "4a", 0, 0, 0.25], ["Br", "8j", 0.2185, 0.1162, 0]], "relaxed_in": "r²SCAN+rVV10", "starting_structure": "a measured one from the Crystallography Open Database", "slab": {"atoms": 24, "thickness_A": 20.7, "surface_cell": {"a": 5.52, "b": 5.49, "gamma": 90.0}}}, "values": {"surface_energy_J_per_m2": 0.1, "ionisation_energy_eV": 7.32, "electron_affinity_eV": 1.48, "ionisation_energy_hse06_eV": 7.82, "electron_affinity_hse06_eV": 1.28, "gap_at_face_eV": 5.84, "tensile_surface_stress_averaged_over_directions_N_per_m": 0.0, "outer_atoms_move_out_from_slab_middle_A": {"Br": 0.02}}, "ground_state": {"method": "r²SCAN+rVV10", "program": "dft", "energy_above_hull_meV_per_atom": 0, "magnetic_order": "none"}, "notes_on_the_results": {"notes": ["The remaining notes are on the crystal's structure and ground state.", "Learned potentials relaxed some other structures of this formula and put them higher, and DFT didn't calculate them, so one may still be lower."]}, "run_times": {"this_property": ["The learned potential PET-OMat, first guess at the structure, which DFT may not use (6 atoms): 7 s on 4 vCPUs (AMD EPYC).", "The learned potential PET-OMat, screening and relaxations of candidate slabs, 3 runs (at most 128 atoms): from 36 s to 70 s (both of those: 1 face) on 16 vCPUs (AMD EPYC), summing to 2.9 min.", "r²SCAN+rVV10 relaxation in a fixed cell, 6 runs (cell with vacuum): from 7 s (18 atoms, 9 k-points, 4 steps) to 91 s (36 atoms, 6 k-points, 4 steps) on 16 vCPUs (Intel Xeon), summing to 2.9 min.", "r²SCAN+rVV10 single point, 9 runs: from 11 s (6 atoms, 80 k-points) to 49 s (36 atoms, 3 k-points, cell with vacuum) on 4 vCPUs, summing to 3.9 min.", "r²SCAN+rVV10 single point, 3 runs (cell with vacuum): from 15 s (30 atoms, 16 k-points) to 62 s (54 atoms, 8 k-points) on 16 vCPUs (Intel Xeon), summing to 1.8 min.", "r²SCAN+rVV10 single point with band energies, 3 runs (cell with vacuum): from 30 s (24 atoms, 16 k-points, bands at 28 k-points) to 55 s (54 atoms, 8 k-points, bands at 18 k-points) on 16 vCPUs (Intel Xeon), summing to 2.1 min.", "r²SCAN+rVV10 single point with band energies, 2 runs (6 atoms, bands at 1 k-point): 9 s (32 k-points) and 9 s (48 k-points) on 4 vCPUs (AMD EPYC).", "HSE06 single point with band energies (6 atoms, 32 k-points, bands at 3 k-points): 6 s on 16 vCPUs (Intel Xeon).", "HSE06 single point, 3 runs (cell with vacuum): from 25 s (18 atoms, 9 k-points) to 86 s (36 atoms, 3 k-points) on 16 vCPUs (Intel Xeon), summing to 2.3 min.", "Together these used 3.5 vCPU-hours.", "These runs were for 3 cuts of its faces together."]}}